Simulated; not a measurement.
{"formula": "BaPdAu2In4", "space_group": "R-3m", "property": "relaxed structure and formation energy", "method": {"name": "r²SCAN", "program": "dft", "known_error": "On alloys and other crystals with few anions or none in our tests, it missed measured formation enthalpies by 0.05 eV per atom and volumes by 1.5% on average. Its competing phases and elements may have used any of our builds. Put on one zero, their energies agreed within 0.13 meV per atom in nine of ten, but about one magnetic run in fifty ended in another state."}, "notes": ["The values with spin–orbit coupling rest on a further run, with no atom moved. All the others leave it out.", "The hull is built from a list of measured and predicted phases of these elements, in the same method. Most of those were relaxed by a learned potential and then loosely by DFT, which in a few left the potential's cell as it was.", "In our tests the cohesive energies of 22 transition metals missed by 0.4 eV per atom on average, and a compound carries its elements' errors in proportion.", "The states at the Fermi level are averaged over about 0.1 eV.", "A label such as In1 counts that element's sites, in the structure's order.", "The formation energy is relative to bcc Ba, fcc Pd (ferromagnetic in r²SCAN, unlike the real metal; the moments lower that metal by about 10 meV per Pd atom), fcc Au and tetragonal In.", "Our list of phases has no other structure of this formula, so none was compared."], "structure": {"cell": {"a": 4.67, "c": 32.272}, "sites": [["Ba", "3a", 0, 0, 0], ["Pd", "3b", 0, 0, 0.5], ["Au", "6c", 0, 0, 0.2665], ["In", "6c", 0, 0, 0.1398], ["In", "6c", 0, 0, 0.4156]], "relaxed_in": "r²SCAN", "before_relaxation": {"source": "a calculated one from the Alexandria database", "space_group": "R-3m", "cell": {"a": 4.767, "c": 31.405}, "sites": [["Ba", "3a", 0, 0, 0], ["Pd", "3b", 0, 0, 0.5], ["Au", "6c", 0, 0, 0.2621], ["In", "6c", 0, 0, 0.1389], ["In", "6c", 0, 0, 0.4126]]}}, "values": {"formation_energy_eV_per_atom": -0.495, "energy_above_hull_meV_per_atom": 109, "cohesive_energy_eV_per_atom": 3.32, "band_gap_eV": 0.0, "states_at_fermi_level_per_eV_per_atom": 0.48, "unenhanced_sommerfeld_coefficient_mJ_per_K2_per_mol_of_atoms": 1.13, "density_g_per_cm3": 8.96, "volume_Å3_per_atom": 25.4, "magnetic_order": "none", "formation_energy_with_spin_orbit_eV_per_atom": -0.491, "band_gap_with_spin_orbit_eV": 0.0, "states_at_fermi_level_with_spin_orbit_per_eV_per_atom": 0.46, "dimensions_of_bonding": 3, "is_polar": false, "nearest_neighbours_Å": {"Pd–In": 2.72, "Au–In": 2.74, "Ba–Au": 3.45}, "neighbours": {"Ba": "6 Au at 3.45 Å and 6 In at 3.78 Å", "Pd": "8 In (2 at 2.72 and 6 at 2.83 Å) [cube]", "Au": "6 In (3 at 2.74 and 3 at 3.58 Å) and 3 Ba at 3.45 Å", "In1": "3 Pd at 2.83 Å, 6 In (3 at 3.21 and 3 at 3.27 Å) and 3 Au at 3.58 Å", "In2": "1 Pd at 2.72 Å, 3 Au at 2.74 Å, 3 In at 3.27 Å and 3 Ba at 3.78 Å"}, "lowest_mixture_of_other_formulas": [{"formula": "BaAu2In2", "space_group": "Pnma", "share_of_atoms": 0.365, "formation_energy_eV_per_atom": -0.658, "structure_is_from": "the Materials Project"}, {"formula": "Pd2In3", "space_group": "P-3m1", "share_of_atoms": 0.312, "formation_energy_eV_per_atom": -0.556, "structure_is_from": "the Materials Project"}, {"formula": "Ba4Au9In13", "space_group": "P-6m2", "share_of_atoms": 0.271, "formation_energy_eV_per_atom": -0.584, "structure_is_by_analogy": true}, {"formula": "BaAuIn3", "space_group": "I4mm", "share_of_atoms": 0.052, "formation_energy_eV_per_atom": -0.616, "structure_is_by_analogy": true}], "energy_above_that_mixture_meV_per_atom": 109}, "notes_on_the_results": {"notes": ["DFT reaches this structure both by itself and after a learned potential has taken the relaxation's first steps. No distortion of lower symmetry was looked for, except any that an order of spins or orbitals brings, so the crystal may be unstable against one.", "No lower state came from starting with parallel spins."]}, "run_times": {"relaxation_and_ground_state": ["The learned potential PET-MAD, first guess at the structure, which DFT may not use (8 atoms): 14 s on 4 vCPUs (Intel Xeon).", "r²SCAN single point, 6 runs (8 atoms): from 13 s to 20 s (both of those: 200 k-points, spin-polarised, light settings) on 4 vCPUs (Intel Xeon), summing to 99 s.", "r²SCAN relaxation, 2 runs (8 atoms): 15 s (242 k-points, 6 steps) and 15 s (512 k-points, 5 steps) on 16 vCPUs (Intel Xeon).", "r²SCAN relaxation (8 atoms, 100 k-points, 4 steps): 15 s on 4 vCPUs (Intel Xeon).", "r²SCAN single point with band energies (8 atoms, 338 k-points, bands at 126 k-points): 20 s on 16 vCPUs (Intel Xeon).", "r²SCAN single point with density of states (8 atoms, 100 k-points, 800-point k-mesh for the density of states): 28 s on 4 vCPUs (Intel Xeon).", "r²SCAN+SOC single point with density of states (8 atoms, 100 k-points, 800-point k-mesh for the density of states): 24 s on 16 vCPUs (Intel Xeon).", "Together these used 30 vCPU-minutes."]}}